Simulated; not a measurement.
{"formula": "Ba2SrCaTe4", "space_group": "P2/m", "property": "effective masses", "method": {"name": "r²SCAN+rVV10 without spin–orbit coupling or phonons, as the bare bands' conductivity masses, averaged over each edge's carriers at 300 K", "program": "The DFT code and BoltzTraP2 26.3.1", "known_error": "In our tests against HSE06 with spin–orbit coupling, r²SCAN's mean masses were 8% off for the electrons of 12 semiconductors and 13% off for the holes of nine, which were mostly too light."}, "notes": ["A carrier's mass is the harmonic mean over directions.", "The distance to the next band is the least at one k-point, among the states within 0.1 eV of the edge.", "Spin–orbit coupling on its heavy atoms can change the masses markedly.", "Coordinates of k are in the reciprocal axes of the conventional cell.", "The remaining notes are on the crystal's structure and ground state.", "The gap in r²SCAN+rVV10 is typically 20 to 30% too narrow, by our tests.", "With spin–orbit coupling a gap in r²SCAN+rVV10 is usually too narrow, so it needn't be nearer the real one than the gap without."], "values": {"electron_mass_mₑ": 0.4, "electron_masses_by_direction_mₑ": {"along [10−1]": 0.36, "at 2° from [101]": 0.42, "along b": 0.43}, "electron_density_of_states_mass_mₑ": 0.68, "effective_density_of_conduction_states_at_300_K_per_cm3": 1.4e+19, "conduction_bottom_at": "zone-boundary point k = (0.5, 0.5, −0.5)", "distance_to_the_next_conduction_band_eV": 0.03, "hole_mass_mₑ": 0.66, "hole_masses_by_direction_mₑ": {"at 2° from the normal to the ab plane": 0.6, "across that direction": 0.69}, "hole_density_of_states_mass_mₑ": 0.76, "effective_density_of_valence_states_at_300_K_per_cm3": 1.7e+19, "valence_top_at": "Γ", "distance_to_the_next_valence_band_eV": 0.0}, "structure": {"cell": {"a": 8.278, "b": 4.78, "c": 8.295, "beta": 109.43}, "sites": [["Ba", "1a", 0, 0, 0], ["Ba", "1e", 0.5, 0.5, 0], ["Sr", "1f", 0, 0.5, 0.5], ["Ca", "1g", 0.5, 0, 0.5], ["Te", "2m", 0.2498, 0, 0.7326], ["Te", "2n", 0.2625, 0.5, 0.2711]], "relaxed_in": "r²SCAN+rVV10", "starting_structure": "a calculated one from the Alexandria database"}, "ground_state": {"method": "r²SCAN+rVV10", "program": "dft", "energy_above_hull_meV_per_atom": 21, "magnetic_order": "none"}, "run_times": {"this_property": ["r²SCAN+rVV10 single point with band energies (8 atoms, 32 k-points, bands at 52 k-points): 17 s on 4 vCPUs (AMD EPYC).", "r²SCAN+rVV10 single point with band energies, 5 runs (8 atoms, 32 k-points): from 13 s (bands at 320 k-points) to 28 s (bands at 280 k-points) on 16 vCPUs (AMD EPYC), summing to 96 s.", "BoltzTraP2, band interpolation and Boltzmann transport (8 atoms, 5 bands, 817 irreducible k-points): 27 s on 4 vCPUs (AMD EPYC).", "Together these used 29 vCPU-minutes."]}}